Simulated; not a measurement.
{"material": "amorphous Si₀.₈Al₀.₂O₁.₃₈N₀.₃₅ on monolayer MoS₂", "family": "amorphous insulators on monolayer channels", "design": {"channel": "MoS2", "host": "Si", "guest": "Al", "share": 0.2, "nitrogen": 0.2}, "what": "one cell of amorphous Si₀.₈Al₀.₂O₁.₃₈N₀.₃₅", "formula": "Al9N15O61Si35", "method": "Quenched from the melt with the learned potential PET-MAD, which also gave the vibrations, and relaxed with its cell in r²SCAN (our DFT code). The gap with vibrations is from one snapshot, so its difference from the gap at rest is noisy. A gap is at Γ. It passes over one filled level for every 20 anions, and up to as many empty ones that are spread over fewer than ten atoms. The optical permittivity is from r²SCAN in VASP.", "check_against_measurements": {"summary": "This method failed its check, against 20 barriers for holes by photoemission on MoS₂ and WS₂ of one or more layers. A change of insulator was 1.31 eV off (root mean square), where 0.5 was allowed and predicting no change gives 1.28. The values were 1.0 eV off, and the worst, one each of TiO₂ and ZnO, 2.5 eV. Three changes of channel on silica were 0.95 eV off, against 0.57. Six conduction edges by internal photoemission were from 0.4 eV too low to 1.4 eV too high. These figures are from before hydrogen was tethered to the anions in the melt. The channel's gap, which the barrier for electrons subtracts, is unchecked, as are the density, the permittivity and the bonds.", "properties": {}}, "caveats": ["By our own rule, a cell is partly crystallised if its cations' strongest Bragg peak is over half a perfect crystal's. Glassy ones have 0.15 to 0.4 of it, and some lie between.", "The hybrid's gaps of these glasses can miss those of real films by about 2 eV either way. Silica's is 9.9 eV against a measured 8.9 (Afanas'ev and Stesmans, 2000)."], "quench_ps": 13.8, "partly_crystallised": false, "density_g_cm3": 2.433, "optical_permittivity_zz": 2.496, "gap_ev": {"r2scan": 3.858, "hse06": 4.847, "dielectric_dependent_pbe0": 7.014, "dielectric_dependent_pbe0_with_vibrations": 6.943}, "cations": {"Al": {"anions_around": 3.889, "median_bond_angstrom": 1.768}, "Si": {"anions_around": 4.029, "median_bond_angstrom": 1.64}}, "largest_force_left_ev_angstrom": 0.026, "structure_from_learned_potential": {"lattice_angstrom": [[11.779, 0.0, 0.0], [0.0, 11.779, 0.0], [0.0, 0.0, 11.779]], "sites_fractional": [["O", 0.0773, 0.0541, 0.4605], ["Si", 0.5368, 0.2149, 0.9341], ["Si", 0.0856, 0.8713, 0.2029], ["Al", 0.1207, 0.7683, 0.6268], ["Si", 0.3229, 0.9162, 0.6701], ["O", 0.6218, 0.864, 0.8544], ["O", 0.9489, 0.4255, 0.7015], ["O", 0.6577, 0.0279, 0.5796], ["O", 0.1161, 0.3506, 0.3595], ["Si", 0.1923, 0.0737, 0.0683], ["N", 0.8664, 0.6665, 0.0273], ["Si", 0.1259, 0.6248, 0.2387], ["O", 0.0507, 0.2468, 0.8002], ["N", 0.6987, 0.1241, 0.3781], ["Si", 0.0522, 0.3265, 0.6954], ["Si", 0.3162, 0.4816, 0.149], ["O", 0.0225, 0.0201, 0.8488], ["Si", 0.1617, 0.5835, 0.978], ["N", 0.7366, 0.5205, 0.5572], ["Si", 0.3787, 0.9981, 0.9114], ["O", 0.4499, 0.5245, 0.1361], ["N", 0.0392, 0.5323, 0.9134], ["O", 0.5537, 0.669, 0.5388], ["O", 0.8422, 0.011, 0.7195], ["O", 0.5314, 0.4909, 0.9212], ["N", 0.8596, 0.8588, 0.8859], ["Si", 0.7834, 0.0745, 0.2723], ["O", 0.218, 0.675, 0.896], ["Si", 0.7693, 0.4485, 0.1481], ["N", 0.3958, 0.7669, 0.3711], ["O", 0.729, 0.329, 0.0982], ["O", 0.5824, 0.8069, 0.2267], ["Si", 0.8838, 0.7455, 0.6401], ["O", 0.1065, 0.6168, 0.6606], ["O", 0.4516, 0.1124, 0.9149], ["O", 0.2523, 0.0054, 0.5899], ["O", 0.8616, 0.3205, 0.4139], ["O", 0.3604, 0.9842, 0.7784], ["Si", 0.8925, 0.811, 0.0227], ["Si", 0.3992, 0.2152, 0.3886], ["O", 0.217, 0.4985, 0.496], ["O", 0.5432, 0.301, 0.8258], ["Si", 0.3975, 0.2426, 0.1491], ["Si", 0.2311, 0.4251, 0.3792], ["Si", 0.2117, 0.5231, 0.6295], ["O", 0.4271, 0.8574, 0.6128], ["Al", 0.9226, 0.728, 0.3633], ["Al", 0.4882, 0.797, 0.4985], ["Si", 0.7195, 0.6752, 0.0117], ["O", 0.0454, 0.2692, 0.5726], ["O", 0.8804, 0.2046, 0.9651], ["O", 0.3123, 0.3459, 0.1677], ["O", 0.7942, 0.7296, 0.2886], ["Al", 0.8114, 0.4897, 0.6916], ["O", 0.7593, 0.7931, 0.6826], ["N", 0.5471, 0.9235, 0.4154], ["Si", 0.9406, 0.9336, 0.7867], ["Al", 0.3119, 0.691, 0.7852], ["O", 0.49, 0.1513, 0.4732], ["O", 0.2434, 0.9306, 0.3772], ["O", 0.6615, 0.17, 0.9631], ["O", 0.1622, 0.4141, 0.6996], ["Al", 0.0093, 0.157, 0.9092], ["Al", 0.0081, 0.2981, 0.4376], ["O", 0.7471, 0.8149, 0.0805], ["Si", 0.5887, 0.4308, 0.8108], ["Si", 0.5911, 0.0519, 0.4577], ["N", 0.167, 0.993, 0.1873], ["O", 0.5436, 0.4958, 0.6937], ["O", 0.0148, 0.6196, 0.3208], ["O", 0.3099, 0.1311, 0.1397], ["O", 0.4454, 0.7271, 0.8249], ["O", 0.7484, 0.4752, 0.2792], ["Si", 0.9646, 0.9948, 0.407], ["O", 0.7767, 0.1271, 0.1493], ["Si", 0.7189, 0.8202, 0.2215], ["Si", 0.7939, 0.0439, 0.5978], ["N", 0.5684, 0.6995, 0.0173], ["O", 0.888, 0.6228, 0.7153], ["O", 0.2391, 0.8108, 0.7113], ["O", 0.8982, 0.4636, 0.1058], ["O", 0.9007, 0.72, 0.5086], ["Si", 0.2535, 0.7872, 0.3766], ["O", 0.6588, 0.331, 0.4621], ["Si", 0.2894, 0.0255, 0.2604], ["Al", 0.7486, 0.4419, 0.4206], ["O", 0.6819, 0.5434, 0.0783], ["Si", 0.7695, 0.2089, 0.0391], ["N", 0.2861, 0.1244, 0.3735], ["Si", 0.5378, 0.562, 0.0378], ["O", 0.9961, 0.8764, 0.3369], ["O", 0.406, 0.9578, 0.2292], ["O", 0.2548, 0.0075, 0.9673], ["O", 0.2663, 0.5042, 0.0233], ["Si", 0.7398, 0.8032, 0.8204], ["O", 0.4423, 0.8944, 0.974], ["O", 0.1832, 0.7602, 0.4918], ["Si", 0.608, 0.5632, 0.5949], ["O", 0.7218, 0.6749, 0.8702], ["O", 0.4648, 0.2184, 0.2656], ["O", 0.8109, 0.1804, 0.5718], ["N", 0.087, 0.6092, 0.1013], ["Si", 0.9644, 0.5644, 0.0369], ["O", 0.8693, 0.9726, 0.5029], ["N", 0.2381, 0.5252, 0.2668], ["Al", 0.0141, 0.5539, 0.7659], ["O", 0.7246, 0.4382, 0.7985], ["O", 0.3187, 0.5808, 0.6858], ["Si", 0.7517, 0.2329, 0.4582], ["O", 0.1032, 0.1619, 0.0252], ["O", 0.7603, 0.9421, 0.2626], ["O", 0.3429, 0.3422, 0.4073], ["Si", 0.4807, 0.8653, 0.3011], ["O", 0.4808, 0.274, 0.047], ["Si", 0.2142, 0.0372, 0.464], ["Si", 0.5178, 0.7937, 0.9175], ["N", 0.9911, 0.8325, 0.6874], ["O", 0.9157, 0.0917, 0.3205], ["N", 0.1765, 0.7628, 0.2535], ["N", 0.9938, 0.861, 0.1006]]}, "structure_after_r2scan": {"lattice_angstrom": [[11.656, 0.137, 0.166], [0.137, 12.048, 0.197], [0.166, 0.197, 11.727]], "sites_fractional": [["O", 0.0673, 0.045, 0.467], ["Si", 0.533, 0.2126, 0.9287], ["Si", 0.0845, 0.8694, 0.2025], ["Al", 0.126, 0.7636, 0.6293], ["Si", 0.3245, 0.9115, 0.6703], ["O", 0.6222, 0.8628, 0.8582], ["O", 0.958, 0.4273, 0.7083], ["O", 0.6498, 0.0263, 0.5798], ["O", 0.1149, 0.3635, 0.3661], ["Si", 0.1834, 0.0757, 0.0684], ["N", 0.8689, 0.6667, 0.0372], ["Si", 0.1291, 0.6284, 0.2414], ["O", 0.0652, 0.2448, 0.8024], ["N", 0.6974, 0.1248, 0.3767], ["Si", 0.0627, 0.3287, 0.6992], ["Si", 0.3188, 0.4815, 0.1511], ["O", 0.0193, 0.0193, 0.8378], ["Si", 0.1664, 0.5851, 0.9799], ["N", 0.7419, 0.5156, 0.5531], ["Si", 0.3817, 0.0012, 0.9059], ["O", 0.4551, 0.5164, 0.1406], ["N", 0.045, 0.5354, 0.9185], ["O", 0.5592, 0.6709, 0.5355], ["O", 0.8363, 0.0014, 0.7179], ["O", 0.5374, 0.493, 0.9261], ["N", 0.8633, 0.8546, 0.8863], ["Si", 0.7838, 0.0796, 0.2671], ["O", 0.2213, 0.6769, 0.8964], ["Si", 0.7692, 0.4457, 0.1451], ["N", 0.3986, 0.7764, 0.3718], ["O", 0.7278, 0.3403, 0.0787], ["O", 0.5799, 0.8189, 0.2202], ["Si", 0.8863, 0.7452, 0.6421], ["O", 0.1123, 0.6142, 0.6649], ["O", 0.4631, 0.1071, 0.8945], ["O", 0.2469, 0.9963, 0.5907], ["O", 0.863, 0.3132, 0.4148], ["O", 0.3549, 0.9796, 0.7765], ["Si", 0.8948, 0.8076, 0.0247], ["Si", 0.3898, 0.2089, 0.3864], ["O", 0.2284, 0.5009, 0.4988], ["O", 0.5469, 0.3073, 0.8268], ["Si", 0.3829, 0.2414, 0.1469], ["Si", 0.2335, 0.4285, 0.3832], ["Si", 0.2203, 0.5229, 0.6329], ["O", 0.4344, 0.8591, 0.6124], ["Al", 0.9205, 0.7321, 0.3649], ["Al", 0.4933, 0.7995, 0.4957], ["Si", 0.721, 0.6772, 0.0186], ["O", 0.049, 0.2737, 0.5779], ["O", 0.8721, 0.2062, 0.9452], ["O", 0.3056, 0.349, 0.1708], ["O", 0.791, 0.7465, 0.2943], ["Al", 0.8184, 0.4892, 0.6891], ["O", 0.7606, 0.7927, 0.686], ["N", 0.5495, 0.9268, 0.411], ["Si", 0.9412, 0.9298, 0.7834], ["Al", 0.3194, 0.688, 0.785], ["O", 0.4819, 0.1464, 0.4705], ["O", 0.235, 0.9297, 0.3764], ["O", 0.655, 0.1709, 0.9738], ["O", 0.1736, 0.4116, 0.7004], ["Al", 0.0049, 0.1513, 0.9005], ["Al", 0.0098, 0.3018, 0.4434], ["O", 0.7468, 0.8144, 0.0782], ["Si", 0.5937, 0.4338, 0.8147], ["Si", 0.5878, 0.0509, 0.4557], ["N", 0.1623, 0.9901, 0.1859], ["O", 0.549, 0.5037, 0.6984], ["O", 0.0141, 0.6248, 0.3229], ["O", 0.2909, 0.1377, 0.144], ["O", 0.4492, 0.7283, 0.828], ["O", 0.7413, 0.4602, 0.2777], ["Si", 0.9599, 0.9888, 0.4065], ["O", 0.7884, 0.151, 0.152], ["Si", 0.717, 0.8318, 0.2178], ["Si", 0.7871, 0.0354, 0.5965], ["N", 0.5664, 0.6988, 0.0222], ["O", 0.8894, 0.6202, 0.7137], ["O", 0.2445, 0.8046, 0.7096], ["O", 0.9023, 0.4626, 0.1105], ["O", 0.9011, 0.7217, 0.5106], ["Si", 0.2544, 0.7888, 0.3754], ["O", 0.658, 0.3251, 0.4704], ["Si", 0.28, 0.0277, 0.2604], ["Al", 0.7473, 0.4325, 0.4221], ["O", 0.6844, 0.5467, 0.082], ["Si", 0.7677, 0.2172, 0.0324], ["N", 0.2755, 0.1208, 0.3751], ["Si", 0.5412, 0.5627, 0.0406], ["O", 0.9953, 0.8745, 0.337], ["O", 0.4027, 0.9679, 0.2284], ["O", 0.2592, 0.0261, 0.966], ["O", 0.2752, 0.5086, 0.0237], ["Si", 0.7428, 0.8028, 0.8244], ["O", 0.4369, 0.8944, 0.9727], ["O", 0.1855, 0.756, 0.4923], ["Si", 0.6138, 0.5656, 0.5934], ["O", 0.7283, 0.677, 0.8771], ["O", 0.4542, 0.2112, 0.2598], ["O", 0.8107, 0.1678, 0.569], ["N", 0.0909, 0.6092, 0.1051], ["Si", 0.9686, 0.5651, 0.0439], ["O", 0.8594, 0.9629, 0.4999], ["N", 0.2422, 0.5282, 0.2697], ["Al", 0.0156, 0.5531, 0.7708], ["O", 0.7307, 0.4392, 0.7995], ["O", 0.3255, 0.5795, 0.6886], ["Si", 0.7505, 0.2265, 0.4586], ["O", 0.0837, 0.1529, 0.0258], ["O", 0.7525, 0.9558, 0.2401], ["O", 0.3395, 0.3356, 0.408], ["Si", 0.4797, 0.8753, 0.2993], ["O", 0.4585, 0.2643, 0.0347], ["Si", 0.206, 0.0306, 0.4664], ["Si", 0.516, 0.7937, 0.9208], ["N", 0.9935, 0.8286, 0.6865], ["O", 0.9154, 0.083, 0.3159], ["N", 0.1793, 0.763, 0.2533], ["N", 0.9932, 0.8581, 0.1015]]}, "run_times": ["r²SCAN and HSE06 on the channel in our DFT code, 2 runs (3 to 12 atoms): 8 to 30 s each on 16 vCPUs (AMD EPYC, Intel Xeon).", "melt, quench and vibrations of the glass with PET-MAD, 6 runs (120 atoms): 2,501 to 3,074 s each on 4 vCPUs (AMD EPYC).", "r²SCAN relaxation of the glass in our DFT code, 6 runs (120 atoms): 108 to 483 s each on 16 vCPUs (AMD EPYC, Intel Xeon).", "levels of the glass in our DFT code, once with HSE06 and twice with dielectric-dependent PBE0, 6 runs (120 atoms): 172 to 740 s each on 16 vCPUs (AMD EPYC, Intel Xeon).", "melt and quench of the film with PET-MAD, 16 runs (148 atoms): 1,527 to 3,148 s each on 4 vCPUs (AMD EPYC, Intel Xeon).", "relaxation of the sheet on the film with PET-MAD and D3, 16 runs (184 atoms): 386 to 922 s each on 4 vCPUs (AMD EPYC, Intel Xeon).", "r²SCAN+rVV10 relaxation of the stack in our DFT code, 16 runs (184 atoms): 56 to 193 s each on 16 vCPUs (AMD EPYC, Intel Xeon)."]}